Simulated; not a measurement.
{"formula": "Y2RhPt3In2", "space_group": "P3m1", "property": "optical response and colour of a metal", "method": {"name": "r²SCAN", "program": "dft", "known_error": "In our tests on 21 metals, its reflectance near 633 nm missed the measured one by 4 percentage points in the median, but by 19 to 28 in copper, TiN and AuAl₂, and in an earlier test by 38 in VN."}, "notes": ["The spectrum is that of independent particles, without local fields or spin–orbit coupling. The free electrons' damping isn't calculated, but taken as 0.1 eV. The transitions between bands are smeared by 0.1 eV, and their lifetimes, which would smooth peaks and dips, are left out.", "A reflectance is a flat surface's at normal incidence, and the colour is that of its mirror reflection in daylight. They and ε are means over polarisations. The film is free-standing and has that mean ε, and the sunlight is AM1.5G. The sphere is far smaller than the wavelength, and a value for a range is a mean over photon energy.", "The lowest plasmon is taken as the first energy at which ε₁ rises through zero with an ε₂ under 2, or under 5 if that zero is sharp. The strongest peak of energy loss can lie far higher. Over 8 eV ε₁ often grazes zero, so the plasmon can be many eV wide, and another zero could have counted. Its energy hasn't been tested against measurement."], "structure": {"cell": {"a": 4.523, "c": 9.022}, "sites": [["Y", "1a", 0, 0, 0], ["Y", "1b", "1/3", "2/3", 0.4943], ["Rh", "1a", 0, 0, 0.3366], ["Pt", "1a", 0, 0, 0.6522], ["Pt", "1b", "1/3", "2/3", 0.157], ["Pt", "1b", "1/3", "2/3", 0.8407], ["In", "1c", "2/3", "1/3", 0.2542], ["In", "1c", "2/3", "1/3", 0.7463]], "relaxed_in": "r²SCAN", "starting_structure": "a calculated one from the Open Quantum Materials Database"}, "values": {"unscreened_plasma_energy_of_free_electrons_eV": 4.07, "least_unscreened_plasma_energy_over_polarisations_eV": 3.53, "polarisation_of_plasmon_and_onset": "across c", "lowest_plasmon_eV": 12.37, "interband_onset_eV": null, "reflectance_percent": {"450 nm": 48, "550 nm": 52, "633 nm": 55, "650 nm": 56}, "permittivity_at_633_nm": {"ε1": -3.9, "ε2": 16}, "interband_ε2": {"0.5 eV": 95, "0.75 eV": 61, "1 eV": 36, "1.25 eV": 22, "1.5 eV": 19, "2 eV": 15, "3 eV": 10, "5 eV": 8.4}, "plasmonic_quality_−ε1/ε2_at_633_nm": 0.25, "colour_CIELAB": {"L*": 78, "a*": -1, "b*": 5, "C*": 5}, "sunlight_absorbed_by_an_opaque_piece_percent": 39, "daylight_through_a_10_nm_film_percent": 30, "width_of_hyperbolic_range_eV": 0.0, "absorption_of_a_small_sphere_in_water_um2_per_um3": {"400 to 700 nm": 21, "700 to 1350 nm": 5.8}, "mean_interband_ε2_from_800_to_2500_nm": 43}, "ground_state": {"method": "r²SCAN", "program": "dft", "energy_above_hull_meV_per_atom": 28, "magnetic_order": "none"}, "notes_on_the_results": {"notes": ["The free electrons' plasma energy is 4.07 eV (4.3 across c and 3.5 along c). The plasmon is given for light polarised across c, where the crystal conducts best. That polarisation's ε₁ first rises through zero at 3.89 eV, but with an ε₂ of 6.4 that is too damped to count as a plasmon. The lowest zero that is sharp, or has little loss, is the plasmon at 12.37 eV.", "Up to 8 eV, the mean ε₂ of the transitions between bands has a local peak of 9.4 at 4.7 eV. For light polarised across c, the ε₂ of the transitions between bands is already over 1 at 0.3 eV, the lowest energy that is looked at, so no onset is given. A clear window, in which it stays under 1 just above the plasmon, is looked for only where the plasmon lies under 5 eV.", "At 633 nm, depending on the polarisation, it reflects 58% across c and 50% along c, a contrast of 8 points.", "Between 0.5 and 5 eV, a small sphere of it in water absorbs with its most prominent peak at 3.76 eV, where its cross-section for each volume is 51 μm² per μm³ and ε is −1.2 + 6.6i for the polarisation that absorbs most. The sphere's plasmon needs ε₁ near −3.5 and a small ε₂.", "From 6.88 eV to 7.48 eV, ε₁ is negative for one polarisation and positive for another, and that is the widest of several such stretches. But to count as hyperbolic it has to be larger in size than ε₂ in both, and no such range is 0.05 eV wide. Within that stretch it comes nearest at 7.04 eV, where ε is −0.56 + 5.0i across c and 0.42 + 4.9i along c."]}, "run_times": {"this_property": ["r²SCAN single point with independent-particle optics (8 atoms, 450 k-points, 77 empty bands): 31 min on 4 vCPUs (Intel Xeon)."]}}